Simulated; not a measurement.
{"material": "amorphous SiO₂/largely crystalline HfO₂ with an oxide layer of 50% Ge and 50% Y", "family": "dipole layers between amorphous silica and largely crystalline hafnia", "design": {"dopant": "Y", "codopant": "Ge", "share": 50}, "added_cations_1e14_per_cm2": {"Ge": 3.63, "Y": 3.63}, "method": "Learned potentials made this structure. NEP89 quenched the two films, and PET-MAD relaxed them, and then, with every mass set to 25 u, melted the middle of the stack at 5000 K, held it at 3200 K for 4.5 ps, cooled it to 1400 K in 9 ps and then to 100 K, and relaxed it. r²SCAN at 500 eV (PAW, Γ point, dipole correction) then relaxed it for up to 12 steps, towards 0.12 eV/Å. Atoms tagged 0 stayed where the potentials put them, and those tagged 2 moved as one body. The undoped stacks' and crystalline oxides' values were calculated beforehand in the DFT code, with the same PAW files. A threshold shift is the vacuum step of a blank, which is the same stack with a layer of HfO₂, less this stack's.", "check_against_measurements": "This method missed its check: for six elements, differences between mean shifts were 0.32 V off, where 0.25 was allowed and predicting no change gives 0.44. That supports a large change's direction, and not its size. The other quantities are unchecked. No measured shift was compared for Ge. Measured with Y alone, in other stacks: −0.14 V for 0.1 nm of its oxide, and −0.22 V for 0.7 nm (Zheng et al., IEEE Transactions on Electron Devices, 2022).", "limits": "There is no silicon channel, gate metal or fixed charge, and the layer was put at the interface by hand. The potentials have no explicit long-range electrostatics. PET-MAD's energies favour large dipoles more than r²SCAN's do, so it probably exaggerates differences between layers. The slab's free faces can set its gap. The melt's height is fixed by an assumed volume for each oxide, which the added thickness mostly repeats.", "note": "This is one small glass. Its step scatters from glass to glass by 0.6 to 1.2 V, depending on the layer, so only the mean of many is a prediction. A state's shares are as the DFT code divides it among the atoms, and another division would give other shares.", "zero_of_the_shifts": "The blank only adds HfO₂ to HfO₂, which should shift nothing, yet its vacuum step lies 0.26 ± 0.05 V from that of the stack with no layer, for an unknown cause. So the zero of these shifts is unsure by about that much, and those from the blank were mostly more negative than the measured ones. This layer's mean shift is negative from the blank and positive from the stack with no layer, so the calculation doesn't show which way it moves a threshold.", "threshold_shift_of_all_cells_V": {"mean": -0.162, "standard_error": 0.073, "cells": 127, "mean_from_the_stack_with_no_layer": 0.098}, "r2SCAN": {"vacuum_step_hafnia_less_silica_eV": -1.219, "slab_gap_eV": 3.981, "highest_filled_state_shares": {"Si": 0.0, "O": 0.95, "Hf": 0.05, "Ge": 0.0, "Y": 0.0}, "lowest_empty_state_shares": {"Si": 0.0, "O": 0.47, "Hf": 0.38, "Ge": 0.13, "Y": 0.01}, "threshold_shift_V": -0.923, "largest_force_left_eV_per_angstrom": 0.879, "dopants": {"Ge": {"effective_coordination_number": 4.15, "oxygen_bond_angstrom": 1.795, "share_of_its_oxygens_on_Si": 0.29, "share_of_its_oxygens_on_Hf": 0.59}, "Y": {"effective_coordination_number": 5.44, "oxygen_bond_angstrom": 2.259, "share_of_its_oxygens_on_Si": 0.57, "share_of_its_oxygens_on_Hf": 0.48}}, "Si_O_Si_bridges": 42, "oxygens_on_one_Si": 12, "O_O_bonds": 0}, "structure_from_the_learned_potentials": {"cell_angstrom": [10.5, 10.5, 29.0], "elements": "Si Si O O O Si O Si Si O O Si O O Si O O O O O O Si O O Si Si Si Si O O O Si O O O O Si O Si O O O O O Si O O O Si O O Si O Si O O Si O O O Si O Si O O O O O Si O Si O Hf O Hf O O O O O O O O O Hf Hf Hf Hf O O O O O O O Hf Hf Hf O O O O O Hf Hf O O O O Hf O Hf O O O Hf O Hf Hf O Hf O O Hf O O O O Hf Hf Hf O Hf O O O O O Hf O Hf O O O O Ge O Y Y O Ge O Ge O O Y O O O Y O Ge O O O O", "tags": "1101001110111000010010110100001001100010000000110111110001011111001110111111111111212121212221121122212222212222121221221212122121211121211112221111111111111111111111", "positions_angstrom": [[1.219, 7.625, 15.479], [5.707, 7.533, 9.378], [6.332, 1.3, 5.083], [3.51, 0.899, 12.033], [5.314, 8.679, 8.291], [4.929, 1.329, 5.937], [7.928, 5.611, 16.11], [7.689, 4.062, 10.409], [1.522, 9.042, 12.963], [9.841, 3.925, 6.811], [4.037, 4.16, 11.899], [8.573, 4.965, 12.901], [1.683, 3.079, 11.246], [1.359, 10.039, 5.33], [8.41, 9.022, 7.278], [3.289, 8.158, 5.51], [5.456, 6.79, 6.307], [6.264, 4.807, 10.56], [3.045, 9.826, 7.523], [9.927, 9.384, 6.849], [4.466, 6.656, 9.894], [8.284, 3.799, 7.272], [1.666, 0.802, 10.04], [2.667, 3.914, 16.296], [10.483, 0.13, 5.975], [8.913, 8.134, 12.907], [7.74, 1.018, 5.858], [6.879, 6.454, 7.001], [4.402, 2.863, 6.017], [0.426, 1.409, 6.845], [9.943, 1.671, 11.029], [3.821, 6.833, 6.29], [3.861, 0.31, 5.247], [8.445, 1.074, 13.239], [6.937, 4.768, 13.229], [8.003, 7.577, 6.673], [0.567, 2.962, 7.237], [3.082, 6.84, 7.768], [0.797, 2.173, 10.265], [7.867, 2.301, 6.844], [8.279, 9.181, 8.87], [9.19, 0.723, 5.104], [6.716, 6.516, 8.62], [3.444, 5.372, 5.663], [4.472, 10.071, 8.296], [1.948, 3.514, 6.662], [9.505, 4.05, 13.758], [4.104, 10.32, 9.841], [2.856, 9.693, 5.893], [7.883, 8.838, 13.961], [8.792, 4.89, 11.282], [3.419, 5.786, 8.992], [6.385, 8.36, 10.573], [8.448, 1.399, 11.654], [8.104, 3.951, 8.864], [0.556, 2.949, 8.855], [3.469, 4.04, 6.613], [1.929, 7.91, 14.013], [7.447, 10.14, 6.64], [7.737, 0.126, 10.933], [3.118, 1.039, 13.58], [2.219, 9.172, 11.518], [2.444, 4.498, 11.579], [1.737, 5.107, 12.854], [3.98, 4.497, 8.118], [5.157, 0.792, 7.471], [2.364, 5.312, 10.117], [0.305, 6.267, 15.412], [2.854, 0.05, 10.819], [7.414, 4.981, 6.576], [7.801, 9.132, 10.397], [8.776, 8.236, 11.313], [7.922, 6.894, 19.696], [5.863, 0.091, 16.96], [9.712, 2.153, 17.168], [10.374, 8.945, 13.031], [2.554, 7.214, 16.321], [3.969, 4.886, 19.031], [4.418, 10.301, 19.508], [0.208, 1.934, 15.47], [8.796, 0.224, 16.41], [9.922, 0.594, 18.726], [2.451, 9.671, 23.908], [6.029, 7.958, 20.248], [2.448, 2.987, 22.382], [6.398, 4.699, 17.124], [5.948, 8.236, 22.388], [9.532, 9.244, 17.798], [4.199, 6.832, 21.902], [5.846, 2.672, 20.197], [9.45, 9.667, 23.913], [7.698, 9.354, 22.095], [2.448, 1.611, 23.855], [9.38, 8.287, 20.217], [3.676, 2.188, 17.943], [4.201, 0.321, 23.48], [3.934, 2.364, 15.984], [2.329, 3.996, 18.27], [2.449, 6.861, 23.858], [0.699, 9.354, 22.092], [0.702, 6.833, 21.901], [7.679, 8.402, 18.06], [0.699, 4.104, 22.09], [5.949, 2.988, 22.383], [7.7, 0.32, 23.481], [2.447, 4.419, 23.909], [7.697, 6.834, 21.902], [2.377, 2.905, 20.27], [4.198, 1.583, 21.899], [7.699, 5.571, 23.481], [0.701, 1.582, 21.897], [9.449, 2.986, 22.382], [9.374, 5.653, 20.11], [5.95, 4.415, 23.912], [7.294, 0.212, 19.501], [4.199, 5.571, 23.483], [7.7, 1.582, 21.898], [6.085, 9.532, 18.568], [0.7, 5.57, 23.48], [9.45, 6.858, 23.855], [2.653, 9.361, 18.803], [4.199, 4.105, 22.094], [2.663, 7.748, 20.144], [9.449, 8.236, 22.386], [9.606, 2.579, 20.314], [4.202, 9.357, 22.091], [9.449, 1.606, 23.851], [5.662, 3.145, 16.043], [2.45, 8.237, 22.385], [4.034, 1.71, 19.825], [0.7, 0.321, 23.478], [10.197, 4.125, 16.706], [4.481, 6.622, 19.708], [9.574, 6.923, 17.909], [5.948, 9.665, 23.917], [0.818, 8.646, 18.57], [9.45, 4.417, 23.91], [2.023, 0.471, 19.81], [7.707, 2.035, 19.724], [0.851, 2.524, 18.333], [0.444, 6.866, 19.736], [5.95, 1.605, 23.85], [7.7, 4.105, 22.092], [5.946, 6.856, 23.857], [5.342, 5.952, 16.169], [9.604, 5.727, 16.642], [3.046, 9.756, 16.862], [6.483, 6.786, 14.547], [9.973, 0.196, 14.571], [8.779, 6.577, 13.34], [3.943, 8.297, 16.371], [5.206, 6.652, 12.827], [0.626, 1.609, 19.882], [4.414, 0.761, 14.539], [7.914, 2.904, 17.897], [6.474, 10.434, 15.015], [4.462, 7.99, 18.101], [0.196, 8.83, 15.942], [1.353, 5.614, 18.587], [1.006, 3.999, 14.602], [7.528, 2.63, 11.155], [5.476, 5.141, 12.086], [1.79, 10.499, 13.722], [5.216, 8.547, 15.219], [2.682, 2.445, 14.195], [6.422, 5.71, 18.922]]}, "structure_after_r2SCAN": {"cell_angstrom": [10.5, 10.5, 29.0], "elements": "Si Si O O O Si O Si Si O O Si O O Si O O O O O O Si O O Si Si Si Si O O O Si O O O O Si O Si O O O O O Si O O O Si O O Si O Si O O Si O O O Si O Si O O O O O Si O Si O Hf O Hf O O O O O O O O O Hf Hf Hf Hf O O O O O O O Hf Hf Hf O O O O O Hf Hf O O O O Hf O Hf O O O Hf O Hf Hf O Hf O O Hf O O O O Hf Hf Hf O Hf O O O O O Hf O Hf O O O O Ge O Y Y O Ge O Ge O O Y O O O Y O Ge O O O O", "tags": "1101001110111000010010110100001001100010000000110111110001011111001110111111111111212121212221121122212222212222121221221212122121211121211112221111111111111111111111", "positions_angstrom": [[1.486, 7.956, 15.506], [5.744, 7.554, 9.388], [6.332, 1.3, 5.083], [3.654, 1.14, 11.979], [5.314, 8.679, 8.291], [4.929, 1.329, 5.937], [8.079, 6.048, 16.213], [7.73, 4.103, 10.414], [1.709, 9.292, 12.998], [9.841, 3.925, 6.811], [4.063, 4.301, 11.89], [8.693, 5.096, 12.856], [1.659, 3.212, 11.288], [1.359, 10.039, 5.33], [8.41, 9.022, 7.278], [3.289, 8.158, 5.51], [5.456, 6.79, 6.307], [6.307, 4.84, 10.573], [3.045, 9.826, 7.523], [9.927, 9.384, 6.849], [4.498, 6.671, 9.892], [8.284, 3.799, 7.272], [1.78, 0.945, 10.05], [2.928, 4.291, 16.193], [10.483, 0.13, 5.975], [9.142, 8.28, 12.866], [7.74, 1.018, 5.858], [6.879, 6.454, 7.001], [4.402, 2.863, 6.017], [0.426, 1.409, 6.845], [10.005, 1.687, 11.053], [3.821, 6.833, 6.29], [3.861, 0.31, 5.247], [8.504, 1.162, 13.26], [7.06, 4.94, 13.199], [8.003, 7.577, 6.673], [0.567, 2.962, 7.237], [3.082, 6.84, 7.768], [0.838, 2.256, 10.29], [7.867, 2.301, 6.844], [8.279, 9.181, 8.87], [9.19, 0.723, 5.104], [6.716, 6.516, 8.62], [3.444, 5.372, 5.663], [4.472, 10.071, 8.296], [1.948, 3.514, 6.662], [9.641, 4.219, 13.736], [4.191, 10.393, 9.836], [2.856, 9.693, 5.893], [8.052, 8.958, 13.862], [8.862, 4.942, 11.234], [3.449, 5.806, 8.98], [6.49, 8.332, 10.59], [8.502, 1.443, 11.661], [8.104, 3.951, 8.864], [0.556, 2.949, 8.855], [3.469, 4.04, 6.613], [2.206, 8.211, 14.043], [7.447, 10.14, 6.64], [7.757, 0.161, 10.971], [3.248, 1.373, 13.518], [2.381, 9.364, 11.547], [2.469, 4.628, 11.556], [1.773, 5.376, 12.757], [3.98, 4.497, 8.118], [5.157, 0.792, 7.471], [2.367, 5.361, 10.073], [0.468, 6.674, 15.333], [2.982, 0.224, 10.826], [7.414, 4.981, 6.576], [7.874, 9.167, 10.411], [8.987, 8.379, 11.271], [8.391, 7.372, 19.664], [6.416, 0.4, 16.641], [10.099, 2.574, 17.154], [10.561, 9.142, 13.066], [2.786, 7.501, 16.362], [4.606, 5.376, 18.598], [4.894, 10.78, 19.307], [0.481, 2.308, 15.403], [9.305, 0.64, 16.545], [10.333, 1.05, 18.812], [2.954, 10.215, 23.823], [6.459, 8.465, 20.168], [2.952, 3.531, 22.297], [6.411, 5.214, 17.23], [6.451, 8.78, 22.303], [9.952, 9.666, 17.867], [4.702, 7.376, 21.817], [6.331, 3.164, 20.109], [9.953, 10.211, 23.827], [8.201, 9.898, 22.01], [2.951, 2.155, 23.77], [9.84, 8.817, 20.114], [4.181, 2.649, 17.821], [4.704, 0.866, 23.394], [4.237, 2.819, 15.839], [2.816, 4.423, 18.194], [2.952, 7.405, 23.772], [1.202, 9.898, 22.007], [1.205, 7.377, 21.816], [8.112, 8.779, 18.015], [1.202, 4.648, 22.004], [6.452, 3.532, 22.297], [8.203, 0.864, 23.396], [2.95, 4.963, 23.824], [8.2, 7.378, 21.816], [2.997, 3.484, 20.165], [4.701, 2.127, 21.813], [8.202, 6.115, 23.396], [1.204, 2.126, 21.811], [9.952, 3.531, 22.297], [9.873, 6.168, 20.121], [6.453, 4.96, 23.826], [7.678, 0.648, 19.332], [4.702, 6.115, 23.398], [8.203, 2.127, 21.812], [6.511, 9.97, 18.334], [1.203, 6.114, 23.395], [9.953, 7.402, 23.77], [3.129, 9.818, 18.676], [4.702, 4.649, 22.009], [3.166, 8.3, 20.106], [9.952, 8.781, 22.301], [10.08, 3.103, 20.236], [4.705, 9.901, 22.006], [9.952, 2.151, 23.766], [5.876, 3.777, 15.847], [2.953, 8.781, 22.3], [4.529, 2.17, 19.733], [1.203, 0.866, 23.393], [10.478, 4.56, 16.676], [4.976, 7.103, 19.654], [10.042, 7.305, 17.881], [6.452, 10.209, 23.831], [1.286, 9.094, 18.514], [9.953, 4.961, 23.824], [2.521, 0.991, 19.71], [8.176, 2.442, 19.669], [1.316, 2.969, 18.257], [0.93, 7.338, 19.688], [6.453, 2.149, 23.764], [8.203, 4.649, 22.007], [6.449, 7.4, 23.772], [5.477, 6.549, 16.185], [9.794, 6.136, 16.602], [3.487, 10.018, 16.752], [6.688, 7.029, 14.423], [10.211, 0.52, 14.62], [8.947, 6.713, 13.248], [4.295, 8.453, 16.279], [5.282, 6.768, 12.81], [1.055, 2.048, 19.799], [4.579, 1.141, 14.445], [8.297, 3.273, 17.857], [6.574, 10.625, 14.616], [4.885, 8.397, 18.051], [0.52, 9.21, 15.941], [1.993, 6.027, 18.79], [1.165, 4.35, 14.576], [7.588, 2.678, 11.176], [5.534, 5.25, 12.083], [1.942, 10.803, 13.687], [5.396, 8.804, 14.968], [2.846, 2.799, 14.101], [6.878, 6.189, 18.996]]}, "run_times": ["melt and quench of 2 cells with the learned potential PET-MAD, 64 runs (166 atoms): 2,985 to 5,822 s each on 4 vCPUs (AMD EPYC, Intel Xeon).", "r²SCAN relaxation, 128 runs (166 atoms): 103 to 894 s each on 16 vCPUs (AMD EPYC, Intel Xeon).", "HSE06 single point, 4 runs (166 atoms): 470 to 863 s each on 16 vCPUs (AMD EPYC, Intel Xeon)."]}